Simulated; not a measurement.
{"formula": "Fe3Al", "space_group": "R-3m", "property": "plasma frequency and Fermi velocity", "method": {"name": "r²SCAN", "program": "The DFT code and BoltzTraP2 26.3.1", "known_error": "In our tests on 28 metals, its plasma frequencies missed the measured ones by 13% in the median and were mostly too high, most of all in the magnets Fe and FeSn, at 1.7 and 2.6 times the measured."}, "notes": ["BoltzTraP2 interpolated the bands from 462 irreducible k-points. The sums over the Fermi surface are at 300 K, without spin–orbit coupling. The plasma frequency is Drude's, unscreened. All electrons are taken to have one mean free path λ, which isn't calculated. Correlations that make electrons heavier are left out.", "These are the figures of the magnetic order that is given, and can change much with that order.", "The remaining notes are on the crystal's structure and ground state.", "r²SCAN puts the magnetic metals Cr, Fe and Co too low in energy beside many of their compounds, so one that has been made can seem unstable, most of all where that element is among its competing phases.", "r²SCAN can give a metal moments that are too large, or that the real one lacks, and can choose the wrong order."], "caution": "The crystal's structure or ground state is in some doubt; see the notes after the results.", "values": {"plasma_frequency_eV": 5.09, "rms_fermi_velocity_1e5_m_per_s": 5.18, "resistivity_times_mean_free_path_1e-16_ohm_m2": 11.4, "lowest_plasma_frequency_eV": 4.88, "highest_plasma_frequency_eV": 5.49, "resistivity_times_mean_free_path_along_best_axis_1e-16_ohm_m2": 9.84, "resistivity_times_mean_free_path_along_worst_axis_1e-16_ohm_m2": 12.5, "spin_polarisation_of_current_percent": 51}, "structure": {"cell": {"a": 8.214, "c": 2.521}, "sites": [["Fe", "9d", 0.5, 0, 0.5], ["Al", "3b", 0, 0, 0.5]], "relaxed_in": "r²SCAN", "starting_structure": "a calculated one from the Alexandria database"}, "ground_state": {"method": "r²SCAN", "program": "dft", "energy_above_hull_meV_per_atom": 56, "magnetic_order": "ferromagnetic"}, "notes_on_the_results": {"notes": ["The plasma frequency is 4.88 eV in the ab plane and 5.49 along c, with a root mean square of 5.09.", "The resistivity times λ is 12.5 × 10⁻¹⁶ Ω m² in the ab plane and 9.84 along c, with a harmonic mean of 11.4.", "The mean plasma frequency is 4.42 eV for the majority spin and 2.53 eV for the minority spin, which add in squares. In these sums the two spins have 0.15 and 0.30 states per eV and atom, with root-mean-square velocities of 7.86 and 3.14 × 10⁵ m/s. With one relaxation time, the current's spin polarisation is 51%, in favour of the majority spin.", "The remaining notes are on the crystal's structure and ground state.", "The crystal lies 56 meV per atom above another structure of this formula, one from our own calculations in space group R-3m too but with its atoms arranged differently.", "Another structure of this formula, one from the Materials Project in space group Fm-3m, lies 10 meV per atom below the crystal."]}, "run_times": {"this_property": ["r²SCAN single point with band energies, 3 runs (4 atoms, 4,394 k-points, spin-polarised): from 13 s (bands at 462 k-points) to 24 s (bands at 320 k-points) on 16 vCPUs (Intel Xeon), summing to 51 s.", "BoltzTraP2, band interpolation and Boltzmann transport, 2 runs (4 atoms): 22 s (10 bands, 462 irreducible k-points) and 23 s (9 bands, 170 irreducible k-points) on 4 vCPUs (Intel Xeon).", "Together these used 17 vCPU-minutes."]}}